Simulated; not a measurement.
{"formula": "Na5InO4", "space_group": "Pbca", "property": "spin–orbit splittings at the band edges", "method": {"name": "r²SCAN with spin–orbit coupling", "program": "dft", "known_error": "In our tests on 11 semiconductors with no atom heavier than tellurium, r²SCAN's split-off energies were typically 5% under the measured ones (in Carrier and Wei, arXiv:cond-mat/0403409), while its gaps are usually too narrow, and its spin splittings have had only one test against measurement (Sakano et al., arXiv:1205.3005)."}, "notes": ["The bands, and so the gap, were made self-consistent with spin–orbit coupling, with no atom moved.", "The crystal has an inversion, which with time reversal keeps every level twofold, so no band's spins are split.", "The remaining notes are on the crystal's structure and ground state.", "The gap of an oxide of Zn, Cd, In or tetravalent Sn in r²SCAN is often half the real one."], "structure": {"cell": {"a": 10.526, "b": 10.728, "c": 10.664}, "sites": [["Na", "8c", 0.0952, 0.1472, 0.1249], ["Na", "8c", 0.1032, 0.6616, 0.881], ["Na", "8c", 0.1323, 0.6184, 0.1502], ["Na", "8c", 0.1425, 0.103, 0.3871], ["Na", "8c", 0.1668, 0.6176, 0.6068], ["In", "8c", 0.1153, 0.1215, 0.8527], ["O", "8c", 0.0005, 0.2438, 0.9569], ["O", "8c", 0.0104, 0.5118, 0.7475], ["O", "8c", 0.2322, 0.2432, 0.753], ["O", "8c", 0.2376, 0.0439, 0.9856]], "relaxed_in": "r²SCAN", "starting_structure": "a calculated one from the Materials Project"}, "values": {"r²SCAN_gap_without_the_coupling_eV": 2.29, "r²SCAN_gap_with_the_coupling_eV": 2.29, "valence_top_at": "Γ", "conduction_bottom_at": "Γ", "valence_spin_splitting_meV": 0, "valence_spin_splitting_coefficient_α_eV_Å": 0, "conduction_spin_splitting_meV": 0, "conduction_spin_splitting_coefficient_α_eV_Å": 0}, "ground_state": {"method": "r²SCAN", "program": "dft", "energy_above_hull_meV_per_atom": 0, "magnetic_order": "none"}, "notes_on_the_results": {"notes": ["Without the coupling, neither edge is a threefold level that lies clear of the other bands, so no split-off energy is given."]}, "run_times": {"this_property": ["r²SCAN+SOC single point with band energies (80 atoms, 3×3×3 k-mesh, with a search for the band edges over many further k-points): 2.0 min on 16 vCPUs (Intel Xeon)."]}}